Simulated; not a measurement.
{"formula": "Ag3SbSe2S2", "space_group": "C2", "property": "lattice thermal conductivity", "of": {"temperature_K": 300}, "method": {"name": "the phonons' Boltzmann equation with three-phonon, four-phonon and isotope scattering, and wave-like tunnelling between branches, on forces from r²SCAN+rVV10", "program": "The DFT code, phono3py 4.13 and FourPhonon 1.3, with our own scripts for the force constants", "known_error": "In our tests near 300 K, some in PBEsol, crystals that were too anharmonic for this method or had imaginary modes came out at 0.3 to 4 times the measured value."}, "notes": ["Se and S are ordered here on sites with like surroundings, over which a real sample may mix them at random. The conductivity is the ordered model's. Scattering by disorder is left out, so the disordered alloy's may be several times lower, above all where it mixes unlike masses.", "An element's sites are numbered in the order in which the structure lists them.", "Wavevectors q are in the reciprocal axes of the conventional cell.", "The values leave out spin–orbit coupling.", "The remaining notes are on the crystal's structure and ground state.", "r²SCAN+rVV10 puts Cu's and Ag's filled d levels too high, so such a compound's gap is typically 0.6 to 1.1 eV too narrow, and can close."], "caution": "Some of these results are doubtful; see the notes after them.", "values": {"conductivity_W_per_m_K": null}, "structure": {"cell": {"a": 12.639, "b": 5.698, "c": 6.149, "beta": 118.61}, "sites": [["Ag", "2a", 0, 0, 0], ["Ag", "4c", 0.2191, 0.3434, 0.2694], ["Sb", "2b", 0, 0.4438, 0.5], ["Se", "4c", 0.1435, 0.169, 0.8354], ["S", "4c", 0.1099, 0.6717, 0.3511]], "relaxed_in": "r²SCAN+rVV10", "starting_structure": "a calculated one from the Open Quantum Materials Database"}, "ground_state": {"method": "r²SCAN+rVV10", "program": "dft", "energy_above_hull_meV_per_atom": 42, "magnetic_order": "none"}, "notes_on_the_results": {"notes": ["The conductivity isn't settled, since at 300 K the calculated widths of its phonons are on average 11.6% of their frequencies, and we trust this perturbation theory only up to 8%. Without four-phonon scattering, whose calculated rates are unsure once they are so high, the mean width would be 6.7%. The fitted force constants give no imaginary phonon.", "The solution itself came to 0.30 W/(m K), as a mean over directions. That and the figures below may be far off, and count as no values. In our tests, crystals that were too anharmonic mostly came out at 0.4 to 0.9 times their measured conductivities, but CuI at 4 times. The force constants were fitted to the forces in 178 randomly displaced supercells, with Born charges found by perturbation theory with r²SCAN.", "By direction, the solution came to 0.32 W/(m K) along a, 0.24 along b and 0.35 along c, and its principal values are 0.24, 0.31 and 0.35. The lowest lies along b.", "The heat capacity is 1.62 MJ/(m³ K). In displacements as large as classical thermal motion's, the cubic forces are 25% of the harmonic ones. The strongest bonds set that figure, which says little of a loosely held atom. Over all the modes, most of which carry little heat, the phonons' widths are on average 11.6% of their frequencies, and would be 6.7% without four-phonon scattering. Four-phonon collisions make 35% of the scattering of those that carry the heat.", "Half of the heat is carried by phonons below 19 cm⁻¹, and nine tenths below 89, in a spectrum that reaches 352 and whose widest gap runs from 246 to 325. Half is carried by free paths of over 5.9 nm, in modes that hold 0.45% of the heat capacity. Half is carried by phonons that are faster than 1.4 km/s, and half by those that live longer than 3.3 ps. These medians follow whichever modes still carry the heat, so more scattering can raise them.", "By frequency, in steps of 25 cm⁻¹ from zero, the shares of the heat are 63, 19, 7, 2, 2, 0, 0, 0 and 3%, with 4% above 225. By branch, counted from the lowest at each wavevector, the first 6 carry 27, 35, 16, 1, 2 and 1%, and the other 18 together 18%.", "These are the 8 modes with the largest shares of the heat on this mesh of 1,430 wavevectors, each with its number of equivalent wavevectors, its frequency, speed and lifetime, and their joint share: branch 2 at q = (1/5, 0, 0), ×2, 11 cm⁻¹, 1.7 km/s, 33 ps, 3.9%; branch 3 at q = (0, 0, 1/11), ×2, 19 cm⁻¹, 3.1 km/s, 9.2 ps, 3.4%; branch 2 at q = (1/5, 1/13, 0), ×4, 14 cm⁻¹, 1.7 km/s, 16 ps, 3.0%; branch 2 at q = (0, 1/13, 1/11), ×4, 11 cm⁻¹, 1.9 km/s, 11 ps, 2.6%; branch 1 at q = (1/5, 1/13, 0), ×4, 8 cm⁻¹, 1.3 km/s, 21 ps, 2.2%; branch 1 at q = (0, 0, 1/11), ×2, 7 cm⁻¹, 1.8 km/s, 19 ps, 2.1%; branch 1 at q = (1/5, 1/13, −1/11), ×4, 9 cm⁻¹, 1.6 km/s, 12 ps, 1.9%; branch 1 at q = (0, 1/13, 0), ×2, 5 cm⁻¹, 1.7 km/s, 23 ps, 1.9%. The modes nearest Γ also stand for the longer waves that the mesh misses, so their shares, and those of the lowest frequencies, depend on the mesh. The four-phonon rates are sampled at random, so the lifetime and share of a mode that is scattered mostly that way can be far off.", "It would be 33% higher without four-phonon scattering, the same with one isotope of each element, and the same by relaxation times, which treat every collision as resisting the flow. Tunnelling between modes gives 49% of it, or 0.15 W/(m K), which is left out of the shares of the heat above. Our own correction for the longest sound waves, which phono3py's mesh samples poorly, gives 8% of the conductivity. In grains of 100 nm, whose walls scatter every phonon, it is 0.28 W/(m K), or 93% as much. Of the heat in those grains, tunnelling aside, half is carried below 22 cm⁻¹ and nine tenths below 94, and the lowest three branches carry 75%. With the bulk crystal's tunnelling, the conductivity within such a grain is 0.30 W/(m K) along a, 0.23 along b and 0.33 along c. Tunnelling isn't calculated again for the mean values without four-phonon scattering, with one isotope of each element and in grains, but is held at 0.15 W/(m K).", "By the fitted force constants, the lowest optical mode at Γ is 39 cm⁻¹, with 70% of its kinetic energy on Ag (41% on Ag1 and 28% on Ag2) and 26% on Se; and the lowest mode of the waves that double the cell, at q = (1, 0, 1/2), is 25 cm⁻¹, with 66% of its kinetic energy on Ag (37% on Ag2 and 28% on Ag1) and 31% on Se. Under 40 cm⁻¹ the fit can be off by tens of cm⁻¹, and can hide a weak instability.", "At 300 K its phonons are strongly damped. Heat then also shifts their frequencies, which is left out, and can change the value by a third or more.", "A separate calculation of its harmonic spectrum, by frozen waves, found no imaginary mode at its own wavevectors.", "The remaining notes are on the crystal's structure and ground state.", "The crystal's relaxation moved far from the starting structure."]}, "run_times": {"this_property": ["Drawing of randomly displaced supercells: 1 s on 4 vCPUs (Intel Xeon).", "r²SCAN+rVV10 single point, 144 runs: from 7 s (32 atoms, 2×2×2 k-mesh) to 20 s (40 atoms, 16 k-points) on 16 vCPUs (AMD EPYC), summing to 29 min.", "r²SCAN+rVV10 single point, 38 runs (24 atoms): from 15 s to 29 s (both of those: 12 k-points) on 4 vCPUs (AMD EPYC), summing to 13 min.", "r²SCAN DFPT permittivity and Born charges with their ground state (8 atoms, 200 k-points, further k-points of its own for the field's response): 76 s on 16 vCPUs (AMD EPYC).", "phono3py and FourPhonon, phonon Boltzmann transport with three-phonon scattering and randomly sampled four-phonon processes, after a fit of force constants to given forces (8 atoms, 1,430 three-phonon q-points): 5.3 min on 16 vCPUs (AMD EPYC).", "Together these used 10 vCPU-hours."]}}